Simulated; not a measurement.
{"formula": "Hf4AlAs", "space_group": "I422", "property": "Bader charges", "method": {"name": "r²SCAN, with Bader's analysis of the density", "program": "our DFT code", "known_error": "In our tests on over 100 crystals, our DFT code's and VASP's mean charges of an element differed by 0.01 e in the median, and by about 0.3 e at most, in perchlorates, where our DFT code's match a calculation with all the electrons."}, "notes": ["A Bader charge is not an oxidation state: in a salt it's usually smaller, and in an alloy it also counts how the atoms share the space.", "Our own script averages the atoms' charges, and gives any maximum of the density on a bond between two like atoms of a non-metal or metalloid to those atoms.", "Electrons between the atoms, as in an electride, count as an atom's unless the density has a maximum there.", "The values leave out spin–orbit coupling."], "values": {"mean_charges_e": {"Hf": 0.71, "Al": -0.79, "As": -2.07}, "mean_basin_volumes_Å3": {"Hf": 18.6, "Al": 18.0, "As": 23.8}}, "structure": {"cell": {"a": 6.658, "c": 5.25}, "sites": [["Hf", "8j", 0.1537, 0.6537, 0.25], ["Al", "2a", 0, 0, 0], ["As", "2b", 0, 0, 0.5]], "relaxed_in": "r²SCAN", "starting_structure": "a calculated one, made by putting other elements into a structure from the Materials Project or the Crystallography Open Database and relaxing it with the learned potential PET-OMat"}, "ground_state": {"method": "r²SCAN", "program": "our DFT code", "energy_above_hull_meV_per_atom": 0, "magnetic_order": "none"}, "run_times": {"this_property": ["Our DFT code, r²SCAN single point with Bader charges (6 atoms, 768 k-points): 32 s on 4 vCPUs (AMD EPYC)."]}}